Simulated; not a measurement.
{"formula": "Y3Ga5O12", "space_group": "Ia-3d", "property": "sound speeds, the Debye temperature, and rough estimates of the thermal conductivity", "method": {"name": "Christoffel's equation for sound, starting from the crystal as relaxed in PBEsol", "program": "dft", "run_in": "PBEsol", "by_quantity": ["Debye temperature, longitudinal speed of sound, transverse speed of sound: PBEsol, from the elastic constants"], "in_general": "The elastic constants, from strained cells in the ground state's own method, give the speeds and the Debye temperature. Cahill's model gives the conductivity of a glass, and Slack's formula a rough one for the crystal, with no scattering calculated and the anharmonicity guessed from Poisson's ratio. In our test on 51 measured crystals, with r²SCAN's elastic constants, Slack's was typically off by a factor of 2.6, either way. The ground state's own program gives the stresses. Our own scripts fit the elastic constants to them, and apply the published formulas."}, "values": {"longitudinal_sound_speed_of_a_polycrystal_in_km/s": 6.96, "shear_sound_speed_of_a_polycrystal_in_km/s": 3.8, "Debye_mean_of_the_sound_speeds_in_km/s": 4.24, "highest_sound_speed_in_any_direction_in_km/s": 7.02, "lowest_sound_speed_in_any_direction_in_km/s": 3.68, "acoustic_impedance_of_a_polycrystal_in_MRayl": 40.5, "Debye_temperature_from_the_elastic_constants_in_K": 559, "least_lattice_thermal_conductivity_at_300_K_by_Cahill's_model_in_W/(m_K)": 1.28, "lattice_thermal_conductivity_at_300_K_by_Slack's_formula_in_W/(m_K)": 3.1}, "structure": {"cell": {"a": 12.26}, "sites": [["Y", "24c", 0.125, 0, 0.25], ["Ga", "16a", 0, 0, 0], ["Ga", "24d", 0.375, 0, 0.25], ["O", "96h", 0.027, 0.0562, 0.6501]], "relaxed_in": "PBEsol", "starting_structure": "a measured one from the Crystallography Open Database"}, "notes_on_the_results": {"notes": ["Sound, from the elastic constants by the DFT code's PBEsol: in a polycrystal 6.96 km/s lengthwise and 3.80 in shear, from a bulk modulus of 169 GPa, a shear modulus of 84.3 GPa and a density of 5.82 g/cm³. Its acoustic impedance is 40.5 MRayl.", "The three waves' speeds in km/s are 6.86, 3.89 and 3.89 along a. Over all directions they range from 3.68 to 7.02.", "Debye temperature: 559 K, from a mean speed of 4.24 km/s, which is over the single crystal's directions and weights the slowest waves most.", "Cahill's model gives 1.28 W/(m K) at 300 K for the conductivity that its lattice would have as a glass, which is roughly the least that it could have.", "Slack's formula gives 3.1 W/(m K) at 300 K, for 80 atoms in the primitive cell and a Grüneisen parameter of 1.69, which is only guessed from Poisson's ratio, 0.29. No scattering of phonons was calculated."]}, "run_times": {"this_calculation": ["PBEsol relaxation in a fixed cell for the elastic constants, 2 runs (80 atoms, 3×3×3 k-mesh, 6 steps): 82 s to 1.7 min each on 16 vCPUs (AMD EPYC)."]}}